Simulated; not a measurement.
{"formula": "Mg3Ga2S6", "space_group": "R3", "property": "surface energy and band edges", "of": {"face": "(1 1 -2 0)", "terminations": ["Ga2S3, with S at 0.90 Å beneath it as cut", "MgS2, with 2 Mg at 0.19 Å beneath it as cut"]}, "method": {"name": "r²SCAN on a slab, with HSE06 for the band edges that are marked so", "program": "dft", "known_error": "In our tests on ten faces, ionisation energies were on average 0.4 eV off in HSE06 and 0.8 in r²SCAN, and up to 1.1 and 1.7 too low (MgO), and seven faces' affinities 0.3 and 0.4 eV off on average, and up to 0.9 and 1.2; the surface energy is untested."}, "notes": ["The band edges are the crystal's own, and leave out the face's states in the gap, which either side may hold.", "The cut breaks 4.0 Mg–S (2.34 to 2.48 Å) and 2.7 Ga–S (2.30 Å) bonds per nm², for the two new faces together.", "The slab's two sides differ, so its energy and stress are their means, and any pair of numbers is in the order of the terminations.", "The slab is bare and stoichiometric. A learned potential (PET-OMat) chose its cut and starting positions, from which r²SCAN relaxed it, with its middle held. A reconstruction may have been missed.", "The remaining notes are on the crystal's structure and ground state.", "The gap in r²SCAN is typically 20 to 30% too narrow, by our tests."], "caution": "Some of these results are doubtful; see the notes after them.", "values": {"mean_surface_energy_J_per_m2": 0.51, "ionisation_energy_eV": [6.59, 6.13], "electron_affinity_eV": [4.02, 3.56], "ionisation_energy_hse06_eV": [7.01, 6.58], "electron_affinity_hse06_eV": [3.8, 3.36], "filled_surface_states_above_valence_top_eV": 0.34, "mean_tensile_surface_stress_averaged_over_directions_N_per_m": 0.3, "outer_atoms_move_out_from_slab_middle_A": [{"S": {"least": 0.05, "greatest": 0.41}, "Ga": {"least": -0.85, "greatest": -0.45}}, {"S": 0.24, "Mg": -0.53}]}, "structure": {"cell": {"a": 6.847, "c": 18.776}, "sites": [["Mg", "9b", 0.0048, 0.3163, 0], ["Ga", "3a", 0, 0, 0.1697], ["Ga", "3a", 0, 0, 0.5062], ["S", "3a", 0, 0, 0.2916], ["S", "3a", 0, 0, 0.6289], ["S", "3a", 0, 0, 0.9505], ["S", "9b", 0.0366, 0.3352, 0.1314]], "relaxed_in": "r²SCAN", "starting_structure": "a calculated one, made by putting other elements into a structure from the Materials Project or the Crystallography Open Database and relaxing it with the learned potential PET-OMat", "slab": {"atoms": 55, "thickness_A": 17.1, "surface_cell": {"a": 7.4, "b": 10.08, "gamma": 83.9}}}, "ground_state": {"method": "r²SCAN", "program": "dft", "energy_above_hull_meV_per_atom": 54, "magnetic_order": "none"}, "notes_on_the_results": {"notes": ["Relaxing forms new Ga–S bonds of 2.34 Å in place of severed ones.", "It moves S atoms by up to 1.6 Å, so the values are of a face that has rearranged, and may no longer end as it was cut."]}, "run_times": {"this_property": ["The learned potential PET-OMat, first guess at the structure, which DFT may not use (11 atoms): 16 s on 4 vCPUs (AMD EPYC).", "The learned potential PET-OMat, screening and relaxations of candidate slabs, 4 runs (at most 128 atoms): from 58 s (1 face) to 7.3 min (14 faces) on 16 vCPUs, summing to 11 min.", "r²SCAN single point, 19 runs: from 11 s (55 atoms, 6 k-points, cell with vacuum) to 6.6 min (66 atoms, 40 k-points, cell with vacuum) on 16 vCPUs, summing to 25 min.", "r²SCAN single point, 5 runs: from 26 s (11 atoms, 45 k-points) to 2.3 min (33 atoms, 4 k-points, cell with vacuum) on 4 vCPUs (Intel Xeon), summing to 5.7 min.", "r²SCAN relaxation in a fixed cell, 7 runs (cell with vacuum): from 21 s (55 atoms, 6 k-points, 6 steps) to 2.2 min (66 atoms, 6 k-points, 6 steps) on 16 vCPUs, summing to 9.3 min.", "r²SCAN single point with band energies, 3 runs (bands at 17 k-points, cell with vacuum): from 69 s (55 atoms, 6 k-points) to 5.4 min (66 atoms, 40 k-points) on 16 vCPUs (Intel Xeon), summing to 9.3 min.", "r²SCAN single point with band energies, 2 runs (11 atoms, bands at 1 k-point): 12 s (3×3×3 k-mesh) and 15 s (50 k-points) on 4 vCPUs (Intel Xeon).", "HSE06 single point with band energies (11 atoms, 50 k-points, bands at 1 k-point): 11 s on 16 vCPUs (AMD EPYC).", "HSE06 single point, 3 runs (cell with vacuum): from 71 s (33 atoms, 4 k-points) to 4.3 min (44 atoms, 6 k-points) on 16 vCPUs (Intel Xeon), summing to 6.8 min.", "Together these used 17 vCPU-hours.", "These runs were for 5 cuts of its faces together."]}}